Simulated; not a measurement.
{"title": "F• breaking the Si–Si dimer bond of (*Si)₂(*SiBr)SiBr, on Si(100)-(2×1), with one Br on each dimer atom", "sort": "a radical's attack on a dimer bond", "process": "chemical etching, by neutral molecules or atoms in a vacuum, with no ions, light or solvent", "equation": "(*Si)₂(*SiBr)SiBr + F(g) → (*Si)₂SiBrF + *SiBr•", "notation": "A star marks an atom that is bound to the rest of the solid, a dot a dangling bond, and (g) one molecule or atom in the gas.", "surface": "Si(100)-(2×1), with one Br on each dimer atom.", "molecules": ["F, fluorine atom"], "series": [{"series": "A radical breaks one of a surface atom's bonds (the surface: Si(100)-(2×1), with one Br on each dimer atom; the site: 1; the bond: to *SiBr (a dimer bond); the atom's end groups: Br; the atom's bonds to the solid: 3; the atom that the radical attacks: the reacting one)", "what_changes": "the etchant", "here": "F"}, {"series": "A radical breaks one of a surface atom's bonds (the etchant: F; the atom's end groups: Br; the atom's bonds to the solid: 3; the atom that the radical attacks: the reacting one; the kind of bond: one to the solid)", "what_changes": "the surface and its site", "here": "Si(100)-(2×1), with one Br on each dimer atom; site 1; (*Si)₂(*SiBr)SiBr; bond to *SiBr (a dimer bond)"}, {"series": "A radical breaks one of a surface atom's bonds (the etchant: F; the surface: Si(100)-(2×1), with one Br on each dimer atom; the site: 1; the atom's end groups at first: Br; the atom that the radical attacks: the reacting one; the kind of bond: one to the solid; the earlier steps' gas: Br₂)", "what_changes": "the number of earlier steps on that atom", "here": "0, (*Si)₂(*SiBr)SiBr, bond to *SiBr (a dimer bond)"}], "method": {"slab": "The slab was cut from the bulk crystal, with 7 atomic layers and an H-capped back. The lowest 2 layers and their H are held. For this record DFT relaxed all but the 32 held atoms of the slab's 80 (Si₅₆H₁₆Br₈), in a periodic cell of 10.87 by 10.87 Å at 90° (1.18 nm²) that is 25 Å high.", "dft": "Plane-wave PAW DFT, with a cutoff of 570 eV (around which the plane waves fade out), a 2×2 mesh of k-points shifted from Γ by 0.5 and 0.5 of a step, Gaussian smearing of 0.01 eV and a dipole correction. Each gas is one molecule in a box, at the same cutoff. Structures were converged on r²SCAN+rVV10's own forces, to 0.03 eV/Å unless a doubt says otherwise, by our optimiser, in which a learned potential only chooses the next point. Each energy is then a single point with a search for lower electronic states, magnetic ones included. The values in HSE06-D3(BJ), rev-vdW-DF2 and RPBE are such single points on r²SCAN+rVV10's structures, and not those methods' own minima or saddles. RPBE has no dispersion term, so can put a state that dispersion binds, as it does a large adsorbed molecule, far too high.", "search": "Paths were searched with the potential PET-MAD (PET-MAD-S 1.6, learned from r²SCAN without spin), with D3(BJ) added. From 1 choice of reacting atoms it relaxed 97 poses with the bonds half made, tried to climb from 5 of them to saddles, and drove the bonds from 26 other starts, and found 7 paths, repeats included. 2 of the lowest paths were then tried in DFT. The record gives one that runs downhill from the gas if there is one, and otherwise the lowest, preferring those without side reactions. Each saddle has a negative curvature in DFT, and was followed down on both sides. A lower path, or another reaction altogether, may exist. Any barrier between the gas and the path's start wasn't searched for in DFT. Beside those counts, a second search from 23 new starts, with another learned potential, offered DFT no further path. Paths that begin after some other reaction were refused. The lowest product was also sought by a second search, from new starts. Products with no other broken bond were also sought from every side of the bond. In a further try DFT led the etchant to the bond along 5 open lines, which PET-MAD had helped to choose. On a line, one of the etchant's atoms was held near points 0.2 Å apart while the rest relaxed roughly, and was then let go. Saddles were sought freely from the humps of any line that ended as asked. Of 5 starts, 2 gave the step's new bonds with no other change, and 3 took the etchant to another atom or bond. DFT then repeated 3 refused starts, from this try or the earlier searches, with the same step at any atom that is equivalent by symmetry now counting. That gave no whole path that could be used.", "zero_point_terms": "They are harmonic, from the vibrations of 11 atoms at and around the reacting bonds, with all the others held.", "warnings": "The optimiser's points go through the program's interface for dynamics, which can warn of a trajectory's energy whenever the search jumps to an unrelated structure. A real change of electronic state at a given structure shows against its single point, and is then listed as a doubt."}, "known_errors": ["For five abstractions of H from silanes and germane by H or Br atoms in the gas, whose measured activation energies are 0.03 to 0.22 eV, r²SCAN+rVV10 and HSE06-D3(BJ) gave no barrier, and CCSD(T) on r²SCAN+rVV10's paths was 67% too low, so all missed our mark. The highest step of one atom's removal didn't predict the measured activation energies of eight whole etches of Si and SiO₂, and missed our mark. Three of those, all by halogens or their atoms, had a stage for which no path to a stable product was found, and the other five were off by 0.8 eV on average (about 80%).", "In a random 44 steps with a whole barrier, a harder search from another seed moved that by a mean 0.04 eV (3%), and lowered no highest saddle by over 0.05 eV, but in two it found only a barrier 0.3 or 0.5 eV (5 or 48%) higher. Of eight with a partial or stray path, it lowered one by 1.05 eV (75% of those barriers' mean). Of 11 with no barrier, it gave a saddle in one. ", "Energies are electronic ones, extrapolated to no smearing, with no zero-point, thermal or entropy terms and no spin–orbit coupling. They hold for this slab and coverage, and the slab's size wasn't varied for this case."], "doubts": ["Semilocal DFT spreads an unpaired electron too widely, which usually lowers a radical's barriers, and can remove them.", "Some of these results are doubtful; see the notes after them."], "reacting_bonds": {"mechanism_searched": "The radical binds to the reacting Si atom, and the bond parts. An attack on the bond's other atom is another step.", "site_and_mechanism": "directly", "bonds_to_form": ["Si49–F81"], "bonds_to_break": ["Si49–Si52"]}, "outcome": "Two saddles were found on the path. The etchant first binds elsewhere (Si56–F81), so the path starts from there. One line along which DFT led the etchant ended with the step's bonds made and parted, but only after the etchant had bound to another atom and been led on from there.", "values": [{"quantity": "barrier, from where the etchant first binds, with further reactions", "definition": "The energy of saddle 1 less that of the path's start. It's the path's largest rise from a minimum to a later saddle. It isn't that of the equation as written, since other bonds have changed too (in the path's start, Si47–Si56 parted).", "eV": {"r²SCAN+rVV10": 0.55, "HSE06-D3(BJ)": 0.81, "rev-vdW-DF2": 0.31, "RPBE": 0.26}, "agreement": "The slab's 3 methods with dispersion span 0.50 eV, or 91% of r²SCAN+rVV10's value.", "zero_point_term_to_add_eV": {"r²SCAN+rVV10": -0.04}}, {"quantity": "saddle's energy from the gas", "definition": "The energy of saddle 1 less that of the reactants apart. It's negative where the saddle lies below the gas's level.", "eV": {"r²SCAN+rVV10": -2.66, "HSE06-D3(BJ)": -2.15, "rev-vdW-DF2": -3.03, "RPBE": -2.36}, "agreement": "The slab's 3 methods with dispersion agree on the sign, and span 0.88 eV, or 33% of r²SCAN+rVV10's value. RPBE, without dispersion, has the same sign as r²SCAN+rVV10.", "zero_point_term_to_add_eV": {"r²SCAN+rVV10": 0.01}}, {"quantity": "reverse barrier, for a part of the step", "definition": "The energy of saddle 1 less that of the path's end. It's the largest such rise on the way back from the path's end. Another of the path's saddles or minima, which is less sure or has reacted further, would give 0.26 eV in RPBE.", "eV": {"r²SCAN+rVV10": 0.56, "HSE06-D3(BJ)": 0.87, "rev-vdW-DF2": 0.28, "RPBE": 0.19}, "agreement": "The slab's 3 methods with dispersion span 0.59 eV, or 105% of r²SCAN+rVV10's value.", "zero_point_term_to_add_eV": {"r²SCAN+rVV10": -0.05}}, {"quantity": "adsorption energy", "definition": "The energy of the adsorbed complex less that of the reactants apart. It's negative where the gas binds, before it reacts. Only places near the reacting sites were searched.", "eV": {"r²SCAN+rVV10": -0.84, "HSE06-D3(BJ)": -0.57, "rev-vdW-DF2": -1.23, "RPBE": -0.87}, "agreement": "The slab's 3 methods with dispersion agree on the sign, and span 0.66 eV, or 79% of r²SCAN+rVV10's value. RPBE, without dispersion, has the same sign as r²SCAN+rVV10.", "zero_point_term_to_add_eV": {"r²SCAN+rVV10": 0.02}}, {"quantity": "reaction energy", "definition": "The energy of the path's end less that of the reactants apart. It's negative where the step releases energy. The product is the minimum in which this path ends, and may not be the lowest.", "eV": {"r²SCAN+rVV10": -3.22, "HSE06-D3(BJ)": -3.02, "rev-vdW-DF2": -3.32, "RPBE": -2.55}, "agreement": "The slab's 3 methods with dispersion agree on the sign, and span 0.30 eV, or 9% of r²SCAN+rVV10's value. RPBE, without dispersion, has the same sign as r²SCAN+rVV10.", "zero_point_term_to_add_eV": {"r²SCAN+rVV10": 0.06}}, {"quantity": "reaction energy to the lowest product found", "definition": "The same equation's energy, to the lowest product of a separate search over sites and conformers, which a learned potential proposed and DFT relaxed. No path to that product was calculated. This case's series take this value. Its route or site: directly. In it Si49 is bonded to F81, Br73, Si48 and Si41; Si52 is bonded to Br76, Si43 and Si44; F81 is bonded to Si49.", "eV": {"r²SCAN+rVV10": -3.66, "HSE06-D3(BJ)": -3.44, "rev-vdW-DF2": -3.75, "RPBE": -3.08}, "agreement": "The slab's 3 methods with dispersion agree on the sign, and span 0.31 eV, or 8% of r²SCAN+rVV10's value. RPBE, without dispersion, has the same sign as r²SCAN+rVV10."}], "notes": ["HSE06-D3(BJ)'s values are less sure, since the program warned of the path's start and intermediate 1 (dispersion reference change)."], "states": {"about": "All of these are r²SCAN+rVV10's, unless a key names another method. An atom's number is its place in the cell, and a bonded neighbour is any atom within about 1.3 times the sum of the covalent radii, which at a saddle can be a mere contact. Energies count from the surface before the step, with any arriving gas far away. An imaginary wavenumber is from DFT's curvature along a direction that the optimiser's model gave, so its size is a lower limit. Bader's charges are left out where their basins were doubtful, and on a slab with covalent bonds between like atoms, where their signs can mislead. Löwdin's are on another scale, and are too positive by the electrons that their orbitals miss, as their mean shows. Atoms' moments are Hirshfeld's. A slab's gap and edges are those of the whole thin slab at its k-points, surface states and underside included, so they aren't the material's own. Those points omit Γ, so they can overstate even the slab's gap, and serve only to compare states. The dipole is the whole cell's, and is positive where its positive end is on top.", "in_order": [{"state": "the surface before the step", "is": "a minimum", "lengths_Å": {"Si49–Si52": 2.42}, "bonded_neighbours_Å": {"Si49": "Br73 2.22, Si48 2.35, Si41 2.35, Si52 2.42", "Si52": "Br76 2.22, Si43 2.35, Si44 2.35, Si49 2.42"}, "loewdin_charges_e": {"Si49": 0.29, "Si52": 0.29, "mean of all atoms": 0.04}, "gap_eV": {"r²SCAN+rVV10": 1.48, "HSE06-D3(BJ)": 1.93}, "band_edges_from_the_vacuum_eV": {"r²SCAN+rVV10": {"highest_filled": -5.95, "lowest_empty": -4.47}, "HSE06-D3(BJ)": {"highest_filled": -6.26, "lowest_empty": -4.34}}, "dipole_e_Å": -0.51}, {"state": "the arriving gas", "is": "an atom of F", "bonded_neighbours_Å": {"F81": "none"}, "loewdin_charges_e": {"F81": 0.0, "mean of all atoms": 0.0}, "moments_muB": {"molecule": 1.0, "F81": 1.0}}, {"state": "the adsorbed complex", "is": "a minimum off the path, the lowest that was found with the gas whole, which may lie at another site", "energy_eV": -0.84, "lengths_Å": {"F81–Br80": 2.18, "F81–Br73": 3.11}, "bonded_neighbours_Å": {"Br73": "Si49 2.20", "Br80": "F81 2.18, Si56 2.26", "F81": "Br80 2.18"}, "loewdin_charges_e": {"Br73": -0.09, "Br80": 0.2, "F81": -0.41, "mean of all atoms": 0.04}, "moments_muB": {"cell": 1.0, "F81": 0.5, "Br80": 0.31}, "gap_eV": {"r²SCAN+rVV10": 0.54, "HSE06-D3(BJ)": 1.2}, "dipole_e_Å": -0.8, "other_bonds_since_the_reactants": "Br80–F81 formed"}, {"state": "the path's start", "is": "a minimum", "energy_eV": -3.22, "lengths_Å": {"Si49–F81": 2.96, "Si49–Si52": 2.43}, "bonded_neighbours_Å": {"Si49": "Br73 2.22, Si41 2.33, Si48 2.36, Si52 2.43", "Si52": "Br76 2.22, Si44 2.36, Si43 2.37, Si49 2.43", "F81": "Si56 1.62"}, "loewdin_charges_e": {"Si49": 0.31, "Si52": 0.3, "F81": -0.47, "mean of all atoms": 0.04}, "moments_muB": {"cell": 1.0, "Si47": 0.43}, "gap_eV": {"r²SCAN+rVV10": 0.69, "HSE06-D3(BJ)": 1.0}, "dipole_e_Å": -0.55, "other_bonds_since_the_reactants": "Si56–F81 formed, and Si47–Si56 parted"}, {"state": "saddle 1", "is": "a saddle", "energy_eV": -2.66, "lengths_Å": {"Si49–F81": 1.98, "Si49–Si52": 2.4}, "angles_deg": {"Si52–Si49–F81": 80}, "imaginary_wavenumber_per_cm": 262, "bonded_neighbours_Å": {"Si49": "F81 1.98, Br73 2.22, Si48 2.38, Si52 2.40, Si41 2.55", "Si52": "Br76 2.22, Si44 2.35, Si43 2.37, Si49 2.40", "F81": "Si56 1.98, Si49 1.98"}, "loewdin_charges_e": {"Si49": 0.52, "Si52": 0.31, "F81": -0.48, "mean of all atoms": 0.04}, "gap_eV": {"r²SCAN+rVV10": 0.0, "HSE06-D3(BJ)": 0.0}, "dipole_e_Å": -0.57, "other_bonds_since_the_reactants": "Si56–F81 formed"}, {"state": "intermediate 1", "is": "a minimum", "energy_eV": -3.22, "lengths_Å": {"Si49–F81": 1.62, "Si49–Si52": 2.39}, "bonded_neighbours_Å": {"Si49": "F81 1.62, Br73 2.22, Si48 2.37, Si52 2.39", "Si52": "Br76 2.22, Si44 2.33, Si43 2.37, Si49 2.39", "F81": "Si49 1.62"}, "loewdin_charges_e": {"Si49": 0.8, "Si52": 0.28, "F81": -0.47, "mean of all atoms": 0.04}, "moments_muB": {"cell": 1.0, "Si41": 0.43}, "gap_eV": {"r²SCAN+rVV10": 0.68, "HSE06-D3(BJ)": 1.0}, "dipole_e_Å": -0.55, "other_bonds_since_the_reactants": "Si41–Si49 parted"}, {"state": "intermediate 2", "is": "a minimum", "energy_eV": -3.21, "lengths_Å": {"Si49–F81": 1.62, "Si49–Si52": 2.39}, "other_bonds_since_the_reactants": "Si41–Si49 parted"}, {"state": "saddle 2", "is": "a saddle", "energy_eV": -3.08, "lengths_Å": {"Si49–F81": 1.62, "Si49–Si52": 2.69}, "angles_deg": {"Si52–Si49–F81": 77}, "imaginary_wavenumber_per_cm": 102, "bonded_neighbours_Å": {"Si49": "F81 1.62, Br73 2.29, Si48 2.34, Si41 2.48, Si52 2.69", "Si52": "Br76 2.21, Si44 2.33, Si43 2.36, Si49 2.69", "F81": "Si49 1.62"}, "loewdin_charges_e": {"Si49": 0.74, "Si52": 0.3, "F81": -0.47, "mean of all atoms": 0.04}, "moments_muB": {"cell": 1.0, "Si52": 0.22, "Si41": 0.14, "Si49": 0.11}, "gap_eV": {"r²SCAN+rVV10": 0.43, "HSE06-D3(BJ)": 0.79}, "dipole_e_Å": -0.56}, {"state": "the path's end", "is": "a minimum", "energy_eV": -3.22, "lengths_Å": {"Si49–F81": 1.6, "Si49–Si52": 3.44}, "bonded_neighbours_Å": {"Si49": "F81 1.60, Br73 2.21, Si48 2.34, Si41 2.34", "Si52": "Br76 2.20, Si44 2.31, Si43 2.31", "F81": "Si49 1.60"}, "loewdin_charges_e": {"Si49": 0.84, "Si52": 0.29, "F81": -0.46, "mean of all atoms": 0.04}, "moments_muB": {"cell": 1.0, "Si52": 0.47}, "gap_eV": {"r²SCAN+rVV10": 0.9, "HSE06-D3(BJ)": 1.26}, "dipole_e_Å": -0.5}]}, "structures": {"about": "Positions in Å of the reacting groups and the atoms that hold them, with the vacuum along +z. The minima and saddles are r²SCAN+rVV10's. The slab is periodic in its plane, so two bonded atoms may be printed a cell apart.", "the path's start": "Si41 4.17 6.77 13.68; Si43 4.02 1.43 13.76; Si44 6.72 4.14 13.74; Si48 1.44 4.01 13.74; Si49 3.23 5.02 14.90; Si52 4.91 3.26 14.97; Si56 1.08 2.40 15.43; Br73 2.58 5.80 16.87; Br76 5.45 2.81 17.07; F81 2.17 2.81 16.55", "saddle 1": "Si41 4.09 6.63 13.79; Si43 4.02 1.42 13.75; Si44 6.75 4.14 13.73; Si48 1.37 4.07 13.63; Si49 3.12 4.69 15.12; Si52 4.99 3.20 14.97; Si56 0.75 2.31 15.12; Br73 2.75 5.80 17.00; Br76 5.57 2.65 17.04; F81 2.35 3.08 15.99", "saddle 2": "Si41 4.18 6.65 13.74; Si43 4.00 1.45 13.73; Si44 6.80 4.17 13.68; Si48 1.38 3.99 13.70; Si49 2.98 4.96 15.10; Si52 5.03 3.24 14.88; Si56 0.47 2.20 14.93; Br73 1.99 6.80 16.05; Br76 5.58 2.80 16.97; F81 2.91 4.14 16.50", "the path's end": "Si41 4.16 6.74 13.71; Si43 4.02 1.37 13.73; Si44 6.79 4.14 13.72; Si48 1.40 4.00 13.70; Si49 2.80 5.35 15.00; Si52 5.24 2.92 14.93; Si56 0.50 2.22 14.94; Br73 1.51 6.67 16.21; Br76 5.53 2.65 17.09; F81 3.51 4.58 16.22"}, "notes_on_the_results": {"doubts": ["By the path's start, Si47–Si56 parted too. The equation doesn't show that, and the energies include it.", "By intermediate 1, Si41–Si49 parted too. The equation doesn't show that, and the energies include it.", "A lower electronic state turned up at the path's start and intermediate 1, and was relaxed there. The path itself was followed in a higher one.", "Another proposed path, which might be lower, came to nothing in DFT. The etchant had already reacted where the path began.", "One of the potential's lowest adsorbed complexes reacted as DFT relaxed it, by this step or another, so there may be a way with no barrier.", "In saddle 1 the total moment doesn't fit the number of electrons, since levels are partly filled over the k-points. That is no true spin state of one reacting site."]}, "run_times": ["search for the step's paths with the learned potential PET-MAD and D3(BJ) (81 atoms): 2,735 s on 16 vCPUs (AMD EPYC).", "starts for a second search with the learned potential PET-MAD and D3(BJ) (81 atoms): 124 s on 8 vCPUs (AMD EPYC).", "searches for saddles and their ends with a learned potential, and not DFT (81 atoms): 131 s on one shared H100.", "r²SCAN+rVV10 relaxation, with the learned potential PET-MAD choosing the steps, 14 runs (80 to 81 atoms): 46 to 1,311 s each on 16 vCPUs (AMD EPYC, Intel Xeon).", "r²SCAN+rVV10 single point, with a search for lower electronic states, 20 runs (80 to 81 atoms): 97 to 543 s each on 16 vCPUs (AMD EPYC, AMD EPYC 9755, Intel Xeon).", "r²SCAN+rVV10 relaxation of a molecule in the DFT code, with the learned potential PET-MAD choosing the steps (1 atoms): 19 s on 8 vCPUs (AMD EPYC).", "r²SCAN+rVV10 single point of a molecule in the DFT code, with a search for lower electronic states (1 atoms): 22 s on 8 vCPUs (AMD EPYC).", "r²SCAN+rVV10 search for saddles and their ends in the DFT code, with the learned potential PET-MAD choosing the steps (81 atoms): 6,615 s on 16 vCPUs (AMD EPYC).", "search for the lowest product with the learned potential PET-MAD and D3(BJ) (81 atoms): 179 s on 16 vCPUs (AMD EPYC).", "first guesses at the step's saddles with the learned potential PET-MAD and D3(BJ) (81 atoms): 105 s on 16 vCPUs (AMD EPYC).", "relaxations with a learned potential, and not DFT (81 atoms): 22 s on one shared H100.", "checks of the proposed structures with the learned potential PET-MAD and D3(BJ) (81 atoms): 25 s on 8 vCPUs (AMD EPYC).", "rev-vdW-DF2 single point, with a search for lower electronic states, 3 runs (80 to 81 atoms): 60 to 201 s each on 16 vCPUs (AMD EPYC, AMD EPYC 9755, Intel Xeon).", "RPBE single point, with a search for lower electronic states, 3 runs (80 to 81 atoms): 71 to 158 s each on 16 vCPUs (AMD EPYC, AMD EPYC 9755, Intel Xeon).", "HSE06-D3(BJ) single point, with a search for lower electronic states, 3 runs (80 to 81 atoms): 15 to 17 s each on one H100.", "rev-vdW-DF2 single point of a molecule in the DFT code, with a search for lower electronic states (1 atoms): 17 s on 8 vCPUs (AMD EPYC).", "RPBE single point of a molecule in the DFT code, with a search for lower electronic states (1 atoms): 8 s on 8 vCPUs (AMD EPYC).", "HSE06-D3(BJ) single point of a molecule in the DFT code, with a search for lower electronic states (1 atoms): 10 s on 8 vCPUs (AMD EPYC).", "rev-vdW-DF2 single points on 5 structures in the DFT code, with a search for lower electronic states (81 atoms): 372 s on 16 vCPUs (AMD EPYC).", "RPBE single points on 5 structures in the DFT code, with a search for lower electronic states (81 atoms): 489 s on 16 vCPUs (Intel Xeon).", "HSE06-D3(BJ) single points on 5 structures in the DFT code, with a search for lower electronic states (81 atoms): 73 s on one H100.", "r²SCAN+rVV10 force constants by finite differences in the DFT code, 7 runs (80 to 81 atoms): 619 to 2,378 s each on 16 vCPUs (AMD EPYC 9755, Intel Xeon 6975P-C, Intel Xeon Platinum 8488C).", "r²SCAN+rVV10 force constants by finite differences in the DFT code (1 atoms): 24 s on 8 vCPUs (AMD EPYC).", "search for open lines to the bond with the learned potential PET-MAD and D3(BJ) (81 atoms): 477 s on 16 vCPUs (Intel Xeon).", "r²SCAN+rVV10 search for a direct attack in the DFT code, with the learned potential PET-MAD choosing the steps, 8 runs (81 atoms): 2,000 to 6,340 s each on 16 vCPUs (Intel Xeon).", "search for an intact product with the learned potential PET-MAD and D3(BJ) (81 atoms): 230 s on 16 vCPUs (AMD EPYC)."]}